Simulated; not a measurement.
{"formula": "SrCaPt2Ga2", "space_group": "P-3m1", "property": "plasma frequency and Fermi velocity", "method": {"name": "r²SCAN", "program": "The DFT code and BoltzTraP2 26.3.1", "known_error": "In our tests on 28 metals, its plasma frequencies missed the measured ones by 13% in the median and were mostly too high, most of all in the magnets Fe and FeSn, at 1.7 and 2.6 times the measured."}, "notes": ["BoltzTraP2 interpolated the bands from 1344 irreducible k-points. The sums over the Fermi surface are at 300 K, without spin–orbit coupling. The plasma frequency is Drude's, unscreened. All electrons are taken to have one mean free path λ, which isn't calculated. Correlations that make electrons heavier are left out."], "structure": {"cell": {"a": 4.339, "c": 8.258}, "sites": [["Sr", "1a", 0, 0, 0], ["Ca", "1b", 0, 0, 0.5], ["Pt", "2d", "1/3", "2/3", 0.2721], ["Ga", "2d", "1/3", "2/3", 0.7285]], "relaxed_in": "r²SCAN", "starting_structure": "a calculated one from the Alexandria database"}, "values": {"plasma_frequency_eV": 5.53, "rms_fermi_velocity_1e5_m_per_s": 7.13, "resistivity_times_mean_free_path_1e-16_ohm_m2": 12.7, "lowest_plasma_frequency_eV": 3.16, "highest_plasma_frequency_eV": 6.39, "resistivity_times_mean_free_path_along_best_axis_1e-16_ohm_m2": 9.82, "resistivity_times_mean_free_path_along_worst_axis_1e-16_ohm_m2": 29.9}, "ground_state": {"method": "r²SCAN", "program": "dft", "energy_above_hull_meV_per_atom": 36, "magnetic_order": "none"}, "notes_on_the_results": {"notes": ["The plasma frequency is 6.39 eV in the ab plane and 3.16 along c, with a root mean square of 5.53. On their own k-mesh, these sums have 0.52 states per eV and atom at the Fermi level.", "The resistivity times λ is 9.82 × 10⁻¹⁶ Ω m² in the ab plane and 29.9 along c, with a harmonic mean of 12.7."]}, "run_times": {"this_property": ["r²SCAN single point with band energies, 2 runs (6 atoms, 405 k-points): 15 s (bands at 76 k-points) and 15 s (bands at 192 k-points) on 4 vCPUs (AMD EPYC).", "r²SCAN single point with band energies, 5 runs (6 atoms, 405 k-points): from 8 s (bands at 320 k-points) to 20 s (bands at 1,344 k-points) on 16 vCPUs (AMD EPYC), summing to 54 s.", "BoltzTraP2, band interpolation and Boltzmann transport, 4 runs (6 atoms, 5 bands): from 9 s (192 irreducible k-points) to 21 s (1,344 irreducible k-points) on 4 vCPUs (AMD EPYC), summing to 51 s.", "Together these used 20 vCPU-minutes."]}}